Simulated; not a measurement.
{"formula": "Cs2Ti5O11", "space_group": "C2/m", "property": "band gap under pressure", "method": {"name": "r²SCAN, from cells of slightly less and more volume with the shape and atoms relaxed, at 0 K", "program": "dft", "known_error": "In our tests of r²SCAN on nine mostly stiff crystals without moments, the gap's dE/d ln V was on average 1.0 eV from the measured one and its dE/dP 7 meV per GPa, though a soft crystal's error per GPa can be many times that."}, "notes": ["The remaining notes are on the crystal's structure and ground state.", "In a wide-gap oxide of Ti, V, Nb, Ta, Mo or W, the gap in r²SCAN is typically 0 to 15% below the measured edge of absorption, by our tests."], "caution": "Some of these results are doubtful; see the notes after them.", "values": {"gap_slope_with_pressure_meV_per_GPa": null, "gap_slope_with_log_volume_eV": null, "least_direct_gap_slope_with_log_volume_eV": null, "hydrostatic_bulk_modulus_GPa": null}, "structure": {"cell": {"a": 22.633, "b": 3.804, "c": 14.943, "beta": 118.55}, "sites": [["Cs", "4i", 0.0223, 0, 0.3344], ["Cs", "4i", 0.0915, 0, 0.0265], ["Ti", "4i", 0.2478, 0, 0.8637], ["Ti", "4i", 0.2805, 0, 0.6839], ["Ti", "4i", 0.3086, 0, 0.506], ["Ti", "4i", 0.3388, 0, 0.3298], ["Ti", "4i", 0.3655, 0, 0.1443], ["O", "4i", 0.1595, 0, 0.8598], ["O", "4i", 0.1888, 0, 0.6893], ["O", "4i", 0.2167, 0, 0.5168], ["O", "4i", 0.2448, 0, 0.346], ["O", "4i", 0.2717, 0, 0.1709], ["O", "4i", 0.3074, 0, 0.9927], ["O", "4i", 0.3188, 0, 0.8184], ["O", "4i", 0.3486, 0, 0.6458], ["O", "4i", 0.3768, 0, 0.4744], ["O", "4i", 0.4044, 0, 0.2992], ["O", "4i", 0.4415, 0, 0.1464]], "relaxed_in": "r²SCAN", "starting_structure": "a calculated one from the Materials Cloud three-dimensional crystals database, as copied in the data set Massive Atomic Diversity"}, "ground_state": {"method": "r²SCAN", "program": "dft", "energy_above_hull_meV_per_atom": 0, "band_gap_eV": 3.43, "magnetic_order": "none"}, "notes_on_the_results": {"notes": ["Under pressure the structure rearranges, with atoms moving by up to 0.14 Å, so the numbers that follow may be far off, and don't count as results. With 2% less and more volume (steps of 0.02 in ln V), and the shape and atoms relaxed, the pressure changes by +0.87 and −0.74 GPa, which is a bulk modulus of 40.2 GPa. Each 1% of volume changes a by 1.09%, b by 0.07% and c by 0.24%, and the angles too. The r²SCAN gap changes by −4 meV when squeezed and by +3 meV when stretched, so dE/d ln V is 0.18 eV and dE/dP is −4.5 meV per GPa. The least direct gap changes by +3 meV when squeezed and by −1 meV when stretched, so its dE/d ln V is −0.12 eV and its dE/dP is 2.9 meV per GPa."]}, "run_times": {"this_property": ["r²SCAN relaxation in a fixed cell, 9 runs (36 atoms, 80 k-points): from 37 s (6 steps) to 2.6 min (8 steps) on 16 vCPUs, summing to 11 min.", "r²SCAN single point with band energies, 3 runs (36 atoms, 24 k-points, bands at 32 k-points): 9 to 10 s each on 16 vCPUs (AMD EPYC), summing to 29 s.", "Together these used 3.2 vCPU-hours."]}}